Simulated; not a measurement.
{"formula": "MgNiGa4O8", "space_group": "R3m", "property": "piezoelectric response", "method": {"name": "r²SCAN+U (U = 2.4 eV on Ni), from the Berry phases and stresses of strained cells, the Born charges and the vibrations at Γ, at 0 K, with those charges from Berry phases, and with the electronic permittivity in HSE06, in its magnetic order", "program": "dft", "known_error": "In our tests of r²SCAN on three crystals like wurtzite, d₃₃ was 2 to 20% from the measured one, and a soft crystal's coefficients, or those whose electrons' and atoms' parts largely cancel, can be much further off; none of those tests was on a magnet."}, "notes": ["Perturbation theory here doesn't take r²SCAN with spin, so the electronic permittivity, on which k² and g rest in part, is HSE06's. In our tests HSE06's electronic permittivity was 5% below the measured one in MnO, and 7 to 25% below PBEsol+U's in four oxides.", "The coefficients are the independent ones of one domain, in Voigt's notation, with x along a and y in the plane of a and b. e is for a held strain, and d for a free crystal. Both change sign in the inverted crystal.", "The remaining notes are on the crystal's structure and ground state.", "In our tests on oxides of divalent Mn or Ni, the gap in r²SCAN with a U was mostly too narrow, by up to 1.8 eV.", "r²SCAN+U can choose the wrong magnetic order, or give one to a crystal that really has none."], "values": {"largest_longitudinal_e_C_per_m2": 0.33, "largest_longitudinal_d_pC_per_N": 1.4, "largest_shear_d_pC_per_N": 2.6, "size_of_hydrostatic_d_pC_per_N": 0.2, "largest_longitudinal_g_mV_m_per_N": 15.9, "largest_thickness_coupling_k2_percent": 0.4, "largest_shear_thickness_coupling_k2_percent": 0.9, "largest_clamped_film_e31f_C_per_m2": 0.32, "largest_harvesting_figure_GPa": 1.1, "e_C_per_m2": {"e15": -0.16, "e22": 0.26, "e31": -0.1, "e33": 0.32}, "d_pC_per_N": {"d15": -1.3, "d22": 1.1, "d31": -0.6, "d33": 1.4}, "elastic_constants_GPa": {"C11": 337, "C12": 136, "C13": 118, "C33": 336, "C44": 73.7, "C14": 28.5}}, "structure": {"cell": {"a": 5.879, "c": 14.365}, "sites": [["Mg", "3a", 0, 0, 0], ["Ni", "3a", 0, 0, 0.3761], ["Ga", "3a", 0, 0, 0.7567], ["Ga", "9b", 0.1628, 0.8372, 0.2121], ["O", "3a", 0, 0, 0.136], ["O", "3a", 0, 0, 0.6229], ["O", "9b", 0.1585, 0.8415, 0.4672], ["O", "9b", 0.1788, 0.8212, 0.9533]], "relaxed_in": "r²SCAN+U (U = 2.4 eV on Ni)", "starting_structure": "a calculated one from the Alexandria database"}, "ground_state": {"method": "r²SCAN+U", "program": "dft", "energy_above_hull_meV_per_atom": 30, "magnetic_order": "antiferromagnetic"}, "notes_on_the_results": {"notes": ["The longitudinal e is largest in size along (x, y, z) = (0.00, −0.95, 0.30), at −0.33 C/m². Of that, −0.11 comes from the electrons with the atoms held, and −0.22 from the atoms' shifts, to which the vibration at 377 cm⁻¹ (81% O and 18% Ga, by kinetic energy) gives −0.11.", "A plate's most nearly longitudinal thickness vibration has a coupling k² of up to 0.4%, with the plate's normal along c. Along it, the static permittivity with the cell held is 9.8, and the stiffness against stretching is 336 GPa. A shear thickness vibration's k² is up to 0.9%, with the normal along a. Its motion is along (x, y, z) = (0.00, 0.84, 0.54), with an e of 0.30 C/m² in size and a stiffness at zero field of 118 GPa. The static permittivity along that normal is 10.1.", "In a film that its substrate holds in the plane, the transverse coefficient e₃₁,f, which is the charge on its faces for a stretch in the plane, is up to 0.32 C/m² in size, with the film's normal along (x, y, z) = (0.00, −0.96, 0.30). With that normal, e₃₁,f is +0.32 C/m² for a stretch along (x, y, z) = (1.00, 0.00, 0.00), against +0.26 for one across that. Of the +0.32, +0.12 comes from the electrons with the atoms held, and +0.20 from the atoms' shifts, to which the vibration at 377 cm⁻¹ (81% O and 18% Ga, by kinetic energy) gives +0.38. The harvesting figure e₃₁,f²/ε is up to 1.1 GPa, with the normal along (x, y, z) = (0.00, −0.95, 0.30), where the film's relative permittivity is 10.1.", "In size, the largest longitudinal d is 1.4 pC/N, along (x, y, z) = (0.00, −0.95, 0.31). The largest voltage coefficient g of a plate with electrodes on its faces, which is d over the free crystal's permittivity, both along its normal, is 15.9 mV m/N, along (x, y, z) = (0.00, −0.95, 0.31). The largest shear coefficient of any cut is 2.6 pC/N in size, with the field along a, and the shear in a plane that contains the field. The hydrostatic coefficient, which is the polarisation that an equal pressure on all sides gives, is 0.2 pC/N in size. For a field along the polar axis, in whichever sense gives the larger result, the least of the three principal strain coefficients is −0.6 pC/N. That is no further from zero than its error of 0.8 pC/N, so its sign isn't settled.", "For comparison, the crystal was relaxed again and calculated wholly in PBEsol, with a U of 6.2 eV on Ni. Its volume there is 0.6% larger. Its gap on the k-mesh is then 1.80 eV. That gives a largest longitudinal e of 0.35 C/m² and d of 1.7 pC/N. That relaxation, and any run in PBEsol with phonons or Berry phases, count in this record's times, but not in its values."]}, "run_times": {"this_property": ["r²SCAN+U finite-difference Γ-point phonons with their ground state (28 atoms, 64 k-points, spin-polarised): 27 min on 16 vCPUs (Intel Xeon).", "r²SCAN+U single point with Berry-phase polarisation, 28 runs (28 atoms, 5×5×5 k-mesh, spin-polarised): 24 s to 1.8 min each on 16 vCPUs (Intel Xeon), summing to 32 min.", "HSE06 single point (28 atoms, 25 k-points, spin-polarised): 70 s on 16 vCPUs (Intel Xeon).", "HSE06 DFPT permittivity and Born charges with their ground state (28 atoms, 25 k-points, further k-points of its own for the field's response, spin-polarised): 3.2 min on 32 vCPUs (Intel Xeon).", "PBEsol+U single point (28 atoms, 32 k-points, spin-polarised): 23 s on 4 vCPUs (Intel Xeon).", "PBEsol+U single point (28 atoms, 196 k-points, spin-polarised): 16 s on 16 vCPUs (Intel Xeon).", "PBEsol+U relaxation (28 atoms, 32 k-points, spin-polarised, 5 steps): 14 s on 16 vCPUs (Intel Xeon).", "PBEsol+U single point with band energies, 2 runs (28 atoms, 196 k-points, spin-polarised): 37 s (bands at 20 k-points) and 40 s (bands at 40 k-points) on 16 vCPUs (Intel Xeon).", "PBEsol+U DFPT Γ-point phonons, permittivity and Born charges with their ground state (28 atoms, 64 k-points, further k-points of its own for the field's response, spin-polarised): 2.6 min on 16 vCPUs (Intel Xeon).", "PBEsol+U single point with Berry-phase polarisation, 5 runs (28 atoms, 6×6×6 k-mesh, spin-polarised): 24 to 95 s each on 16 vCPUs (Intel Xeon), summing to 4.8 min.", "Together these used 20 vCPU-hours."]}}